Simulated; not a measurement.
{"formula": "Cs2Pd2RhS4", "space_group": "Fmmm", "property": "band gap", "method": {"name": "HSE06, without phonons or spin–orbit coupling", "program": "dft", "known_error": "In our one test on a magnet of a 4d or 5d metal HSE06's gap was about 2 eV wider than the measured one, and in 44 magnetic insulators of 3d metals it missed by 0.7 eV on average."}, "notes": ["The least direct gap is taken within one spin.", "HSE06's band edges were sought on its k-mesh, at points where the ground state's bands lie at or near their edges, and where its own levels pointed to a narrower gap. So a place that symmetry doesn't fix is usually taken from those bands, and is only rough.", "An atomic sphere holds only a third to three quarters of a 4d or 5d ion's spin.", "Coordinates of k are in the reciprocal axes of the conventional cell.", "The remaining notes are on the crystal's structure and ground state.", "r²SCAN+rVV10 can choose the wrong magnetic order, or give one to a crystal that really has none."], "caution": "Some of these results are doubtful; see the notes after them.", "values": {"band_gap_eV": 1.36, "gap_type": "indirect", "valence_top_at": "zone-boundary point k = (0, 0, 1)", "conduction_bottom_at": "near k = (0.5, 0, 1)", "least_direct_gap_eV": 1.46, "least_direct_gap_at": "zone-boundary point k = (0, 0, 1)", "sizes_of_the_largest_moments_within_atomic_spheres_μB": {"Rh": 0.7}}, "structure": {"cell": {"a": 6.28, "b": 10.417, "c": 14.181}, "sites": [["Cs", "8i", 0, 0, 0.3372], ["Pd", "8e", 0.25, 0.25, 0], ["Rh", "4a", 0, 0, 0], ["S", "16m", 0, 0.1687, 0.1087]], "relaxed_in": "r²SCAN+rVV10", "starting_structure": "a calculated one from the Open Quantum Materials Database"}, "ground_state": {"method": "r²SCAN+rVV10", "program": "dft", "energy_above_hull_meV_per_atom": 32, "band_gap_eV": 0.07, "magnetic_order": "ferromagnetic", "kind_of_order_is_decided_in_this_method": false}, "notes_on_the_results": {"notes": ["Both edges belong to the minority spin.", "HSE06 can hold up moments and open a false gap in a compound of a 4d or 5d metal that is really a metal, as many ruthenates and molybdates are.", "The remaining notes are on the crystal's structure and ground state.", "The magnetic order is undecided, since the lowest states are too close to rank with confidence.", "Calculated moments can open a gap as narrow as this crystal's in one that is really a metal, as r²SCAN's do in TaSe₂, though a real gap may also be wider.", "The ground state leaves out spin–orbit coupling, which is strong on Rh, and can change or remove the moments, and with them the order and any gap."]}, "run_times": {"this_property": ["HSE06 single point with band energies, 2 runs (9 atoms, 32 k-points, spin-polarised): 22 s (bands at 4 k-points) and 23 s (bands at 1 k-point) on 16 vCPUs."]}}